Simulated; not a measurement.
{"formula": "BaRuO4", "space_group": "P2_1/c", "property": "relaxed structure and formation energy", "method": {"name": "r²SCAN", "program": "dft", "known_error": "On oxides and halides in our tests, it missed measured formation enthalpies by 0.07 eV per atom and volumes by 1% on average. Its competing phases and elements may have used one too. Put on one zero, their energies agreed within 0.13 meV per atom in nine of ten, but about one magnetic run in fifty ended in another state."}, "notes": ["The hull is built from a list of measured and predicted phases of these elements, in the same method. Most of those were relaxed by a learned potential and then loosely by DFT, which in a few left the potential's cell as it was.", "In our tests the cohesive energies of 22 transition metals missed by 0.4 eV per atom on average, and a compound carries its elements' errors in proportion.", "A label such as O1 counts that element's sites, in the structure's order.", "The formation energy is relative to bcc Ba, hcp Ru and O₂ molecules.", "Our list of phases has no other structure of this formula, so none was compared.", "Its gap is called direct or indirect in the zone of the magnetic cell, which is twice as large as the crystal's primitive cell and folds its bands.", "The calculation leaves out spin–orbit coupling, which is strong on Ru, and can change or remove the moments, and with them the order and any gap.", "r²SCAN can choose the wrong magnetic order, or give one to a crystal that really has none."], "caution": "Some of these results are doubtful; see the notes after them.", "values": {"formation_energy_eV_per_atom": -1.811, "energy_above_hull_meV_per_atom": 2, "cohesive_energy_eV_per_atom": 5.09, "band_gap_eV": 1.19, "gap_is_direct": true, "least_direct_gap_eV": 1.19, "density_g_per_cm3": 4.85, "volume_Å3_per_atom": 17.24, "magnetic_order": "antiferromagnetic", "kind_of_order_is_decided_in_this_method": true, "net_moment_μB_per_formula_unit": 0.0, "dimensions_of_bonding": 3, "is_polar": false, "nearest_neighbours_Å": {"Ru–O": 1.76, "Ba–O": 2.72}, "neighbours": {"Ba": "10 O at 2.72 to 3.39 Å", "Ru": "4 O (2 at 1.76 and 2 at 1.78 Å) [RuO₄ tetrahedron, angles 102 to 115°]", "O1": "1 Ru at 1.78 Å and 3 Ba (1 at 2.79, 1 at 2.84 and 1 at 3.09 Å)", "O2": "1 Ru at 1.76 Å and 2 Ba at 2.73 and 2.80 Å", "O3": "1 Ru at 1.78 Å and 3 Ba (1 at 2.77, 1 at 2.98 and 1 at 3.39 Å)", "O4": "1 Ru at 1.76 Å and 2 Ba at 2.72 and 2.78 Å"}, "shortest_distances_of_other_pairs_Å": {"Ba–Ru": 3.63}, "lowest_mixture_of_other_formulas": [{"formula": "Ba3Ru2O9", "space_group": "R-3c", "share_of_atoms": 0.583, "formation_energy_eV_per_atom": -2.036, "structure_is_from": "Alexandria"}, {"formula": "BaRu2O6", "space_group": "P-31m", "share_of_atoms": 0.375, "formation_energy_eV_per_atom": -1.666, "structure_is_by_analogy": true}, {"formula": "O2", "space_group": "C2/m", "share_of_atoms": 0.042, "formation_energy_eV_per_atom": -0.028, "structure_is_from": "the Materials Project"}], "energy_above_that_mixture_meV_per_atom": 2}, "structure": {"cell": {"a": 7.259, "b": 7.825, "c": 9.084, "beta": 126.69}, "sites": [["Ba", "4e", 0.1707, 0.1571, 0.2771], ["Ru", "4e", 0.3103, 0.6698, 0.1965], ["O", "4e", 0.1079, 0.6602, 0.6124], ["O", "4e", 0.1976, 0.5028, 0.251], ["O", "4e", 0.3222, 0.621, 0.0111], ["O", "4e", 0.4034, 0.2264, 0.1272]], "relaxed_in": "r²SCAN", "before_relaxation": {"source": "a calculated one from the Alexandria database", "space_group": "P2_1/c", "cell": {"a": 7.369, "b": 7.972, "c": 9.226, "beta": 126.46}, "sites": [["Ba", "4e", 0.1784, 0.1547, 0.2783], ["Ru", "4e", 0.3083, 0.666, 0.1973], ["O", "4e", 0.1104, 0.6619, 0.6119], ["O", "4e", 0.1909, 0.5017, 0.2502], ["O", "4e", 0.3305, 0.6129, 0.0182], ["O", "4e", 0.4062, 0.2204, 0.1247]]}}, "notes_on_the_results": {"notes": ["DFT reaches this structure both by itself and after a learned potential has taken the relaxation's first steps. No distortion of lower symmetry was looked for, except any that an order of spins or orbitals brings, so the crystal may be unstable against one.", "Through its 10 O, Ba shares faces with 2 Ba, edges with 4 Ba and 3 Ru, and corners with 2 Ba and 4 Ru. Through its 4 O, Ru shares edges with 3 Ba, and corners with 4 Ba.", "The relaxed crystal is itself among the listed phases, one from Alexandria.", "Without a U, the gap in r²SCAN of a compound with moments on an open d shell can be several times too narrow."]}, "run_times": {"relaxation_and_ground_state": ["The learned potential PET-MAD, first guess at the structure, which DFT may not use (24 atoms): 18 s on 4 vCPUs (AMD EPYC).", "r²SCAN single point, 9 runs: from 16 s (24 atoms, 40 k-points, light settings) to 56 s (48 atoms, 48 k-points, spin-polarised) on 4 vCPUs, summing to 4.7 min.", "r²SCAN single point, 11 runs (spin-polarised): from 12 s (24 atoms, 48 k-points, light settings) to 68 s (24 atoms, 96 k-points) on 16 vCPUs, summing to 4.0 min.", "r²SCAN single point (24 atoms, 96 k-points, spin-polarised): 3 s on one H100 GPU.", "r²SCAN relaxation, 3 runs (24 atoms, spin-polarised): from 7 s (24 k-points, 2 steps) to 19 s (48 k-points, 7 steps) on 16 vCPUs, summing to 43 s.", "r²SCAN single point with band energies (48 atoms, 48 k-points, bands at 60 k-points, spin-polarised): 5 s on one H100 GPU.", "r²SCAN single point with band energies (48 atoms, 48 k-points, bands at 31 k-points, spin-polarised): 2.1 min on 16 vCPUs (Intel Xeon).", "Together these used 2.1 vCPU-hours and 8 s of an H100."]}}